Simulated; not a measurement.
{"formula": "Ba3Y2TcO9", "space_group": "P-3m1", "property": "band gap", "method": {"name": "HSE06, without phonons or spin–orbit coupling", "program": "dft", "known_error": "In our one test on a magnet of a 4d or 5d metal HSE06's gap was about 2 eV wider than the measured one, and in 44 magnetic insulators of 3d metals it missed by 0.7 eV on average."}, "notes": ["The least direct gap is taken within one spin.", "HSE06's band edges were sought on its k-mesh, at points where the ground state's bands lie at or near their edges, and where its own levels pointed to a narrower gap. So a place that symmetry doesn't fix is usually taken from those bands, and is only rough.", "An atomic sphere holds only a third to three quarters of a 4d or 5d ion's spin.", "Coordinates of k are in the reciprocal axes of the conventional cell.", "The remaining notes are on the crystal's structure and ground state.", "Without a U, r²SCAN can turn an insulating oxide or halide with moments into a metal.", "r²SCAN can give a metal moments that are too large, or that the real one lacks, and can choose the wrong order."], "caution": "Some of these results are doubtful; see the notes after them.", "structure": {"cell": {"a": 6.026, "c": 7.335}, "sites": [["Ba", "1a", 0, 0, 0], ["Ba", "2d", "1/3", "2/3", 0.317], ["Y", "2d", "1/3", "2/3", 0.8278], ["Tc", "1b", 0, 0, 0.5], ["O", "3e", 0.5, 0, 0], ["O", "6i", 0.1517, 0.8483, 0.6476]], "relaxed_in": "r²SCAN", "starting_structure": "a guess, made by putting other elements into another crystal's structure, and relaxing or resizing it with learned potentials"}, "values": {"band_gap_eV": 1.35, "gap_type": "indirect", "valence_top_at": "H", "conduction_bottom_at": "Γ", "least_direct_gap_eV": 1.49, "least_direct_gap_at": "near k = (0.45, 0.1, 0.5)", "sizes_of_the_largest_moments_within_atomic_spheres_μB": {"Tc": 0.54}}, "ground_state": {"method": "r²SCAN", "program": "dft", "energy_above_hull_meV_per_atom": 9, "band_gap_eV": 0.0, "magnetic_order": "ferromagnetic", "kind_of_order_is_decided_in_this_method": false}, "notes_on_the_results": {"notes": ["Both edges belong to the majority spin.", "HSE06 can hold up moments and open a false gap in a compound of a 4d or 5d metal that is really a metal, as many ruthenates and molybdates are.", "The structure was relaxed as a metal's, since r²SCAN leaves it no gap.", "The remaining notes are on the crystal's structure and ground state.", "The magnetic order is undecided, since the lowest states are too close to rank with confidence.", "The Tc ions lie on a symmetry axis and, by a rough count from the net moment, may have their d level partly filled. Uniform strains that split it led to no clearly lower state, but no run started from a Jahn–Teller distortion that alternates from ion to ion. So r²SCAN could have missed a gap that needs such a distortion, or an order of the orbitals or charges."]}, "run_times": {"this_property": ["HSE06 single point with band energies, 3 runs (15 atoms, 100 k-points, spin-polarised): from 82 s (bands at 7 k-points) to 1.9 min (bands at 21 k-points) on 16 vCPUs (AMD EPYC), summing to 4.7 min."]}}